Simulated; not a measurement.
{"formula": "Li3Sc2NpSe6", "space_group": "C2/m", "property": "refractive index and optical absorption", "method": {"name": "r²SCAN by independent particles, moved to HSE06's gap, without excitons, local fields, phonons or spin–orbit coupling", "program": "dft", "known_error": "We have no test on magnets, and in our tests on 54 other crystals with direct gaps over 1.2 eV, it missed the refractive index measured below the gap by 3% on average."}, "notes": ["Spin–orbit coupling, which is left out, splits a partly filled f shell, and may change the gap and this spectrum markedly.", "The onsets share the error of HSE06's gap. We have no test on such magnets, and in our tests on four magnetic dioxides of actinides HSE06 missed the measured gap by 0.3 eV on average.", "The remaining notes are on the crystal's structure and ground state.", "A partly filled 5f shell has several states in r²SCAN, and a calculation can end in one that is up to 0.1 eV per atom above the lowest, with another gap and another ranking of the magnetic orders.", "The ground state's moments on neptunium are the spins alone, without the orbital moments that spin–orbit coupling brings. The real moments on neptunium, and their order, may be quite different, or they may vanish.", "r²SCAN puts the filled 5f levels of neptunium too high and the empty ones too low, so the real gap may be much wider than r²SCAN's.", "With spin–orbit coupling a gap in r²SCAN is usually too narrow, so it needn't be nearer the real one than the gap without.", "r²SCAN can choose the wrong magnetic order, or give one to a crystal that really has none."], "caution": "Some of these results are doubtful; see the notes after them.", "values": {"refractive_index_at_long_wavelengths": 2.62, "electronic_permittivity": 6.89, "refractive_index_at_589_nm": 3.05, "refractive_index_at_589_nm_by_polarisation": {"nearly perpendicular to the ab plane": 2.64, "at 44° from b": 3.18, "at 44° from a": 3.31}, "birefringence_at_long_wavelengths": 0.301, "birefringence_at_589_nm": 0.669, "abbe_number": null, "onset_of_direct_absorption_at_1_per_μm_eV": 1.78, "onset_above_band_gap_eV": 0.18, "onset_of_direct_absorption_at_10_per_μm_eV": 2.13, "direct_absorption_at_589_nm_per_μm": 9.2, "efficiency_of_an_ideal_solar_cell_0.5_μm_thick_by_direct_absorption_percent": 24.3}, "structure": {"cell": {"a": 6.886, "b": 11.924, "c": 6.832, "beta": 109.61}, "sites": [["Li", "2a", 0, 0, 0], ["Li", "4g", 0, 0.3314, 0], ["Sc", "4h", 0, 0.1664, 0.5], ["Np", "2d", 0, 0.5, 0.5], ["Se", "4i", 0.2303, 0, 0.7478], ["Se", "8j", 0.2421, 0.1762, 0.255]], "relaxed_in": "r²SCAN", "starting_structure": "a calculated one from the Alexandria database"}, "ground_state": {"method": "r²SCAN", "program": "dft", "energy_above_hull_meV_per_atom": 17, "magnetic_order": "antiferromagnetic"}, "notes_on_the_results": {"notes": ["Every transition is moved up by 0.82 eV, which makes the least direct gap 1.62 eV, as in HSE06. That is also its band gap, to within 0.02 eV.", "The transition across r²SCAN's least direct gap is forbidden or nearly so: its Kane energy 2|p|²/m is under 0.01 eV. The first transition at that point whose mean Kane energy is 1 eV or more lies 2.05 eV higher.", "Some polarisation reaches 1 per μm at 1.74 eV, and at 2.01 eV all of them do, a spread of 0.26 eV. The first polarisation lies at 31° from a and the last at 38° from c, 89° apart.", "Up to 9 eV, the mean ε₂, smoothed by 0.1 eV, has peaks of 3.3 at 2.4 eV, 11 at 3.9 eV, 8.0 at 5.8 eV and 7.7 at 8.2 eV.", "Light of 589 nm lies above the direct gap, so the index there is the real part of a complex one, which we haven't tested and which can change fast with the wavelength. The mean index doesn't rise from 656 nm to 486, where it is 3.06 and 2.61, so it has no Abbe number.", "Sunlight (AM1.5G) offers 25.6 mA/cm² above the band gap of 1.60 eV, of which a film 500 nm thick on a mirror, with no reflection at its front, absorbs 20.4. With only the radiative loss of a perfect absorber with that gap, a film's efficiency would be 24.3%. That is as uncertain as the absorption near the edge.", "The shift exceeds the gap that it corrects, so the strength of the absorption near the edge is uncertain. Where that absorption is strong, the index is uncertain too, even at long wavelengths. In a magnet one shift for all transitions is crude, and those within an ion's own shell, which colour many such crystals, are missing. Its magnetic order, with its orbitals, has less symmetry than the given structure, and so adds to any difference between polarisations. Domains, or warmth, would average that part out. With Np, spin–orbit coupling could lower the edge by anything from almost nothing to about 1.2 eV, and no value from this spectrum is corrected for that. If p, d or f levels of Np form a band edge, spin–orbit coupling mixes them, which can brighten a weak or forbidden transition, though not one that parity forbids, and can shrink the spread between polarisations. r²SCAN misplaces the f levels of Np, so the transitions from or to them are unreliable.", "The remaining notes are on the crystal's structure and ground state.", "The ground state's band edges weren't searched for again with spin–orbit coupling, so its gap with that may be too wide."]}, "run_times": {"this_property": ["HSE06 single point with band energies, 2 runs (24 atoms, 18 k-points, bands at 6 k-points, spin-polarised): 35 to 47 min each on 32 vCPUs (Intel Xeon).", "PBEsol+U single point, with its SCF unconverged (24 atoms, 8 k-points, spin-polarised): 19 min on 4 vCPUs (Intel Xeon).", "PBEsol+U single point, 2 runs (24 atoms, 8 k-points, spin-polarised): 23 s to 25 min each on 4 vCPUs (Intel Xeon).", "PBEsol+U search for the lowest filling of the orbitals (24 atoms, 8 k-points, spin-polarised, light settings): 15 min on 4 vCPUs (Intel Xeon).", "r²SCAN single point with independent-particle optics, with its SCF unconverged (24 atoms, 90 k-points, 143 empty bands, spin-polarised): 9.2 min on 16 vCPUs (Intel Xeon).", "r²SCAN single point with independent-particle optics (24 atoms, 90 k-points, 143 empty bands, k·p interpolation between the k-points, spin-polarised): 29 min on 32 vCPUs (AMD EPYC).", "r²SCAN single point with independent-particle optics (24 atoms, 90 k-points, 1 k-point for the optics, 79 empty bands, spin-polarised): 45 min on 16 vCPUs (Intel Xeon).", "Together these used 78 vCPU-hours."]}}